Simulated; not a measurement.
{"title": "A matched pair for the selective deposition of P-doped Si: PH₃, with no inhibitor, on bare Si and on SiOCH", "precursor": "PH₃ [phosphine]", "series": ["Selective deposition: each precursor, with no inhibitor, on two surfaces. The first is bare Si(100), with buckled dimers (p(2×2)), and the second is methylated amorphous SiO₂ (a model of SiOCH), with 2.8 Si–CH₃ and 1.4 OH per nm²", "Selective deposition: PH₃ [phosphine], with no inhibitor, on two surfaces. The first is bare Si(100), with buckled dimers (p(2×2)), and the second is each member in turn"], "method": "Plane-wave PAW DFT, on periodic slabs. Learned potentials quenched any glass and proposed the poses and paths, and r²SCAN+rVV10 refined the lowest, so it gives the structures, bond lengths and charges. The other functionals' energies are single points on those structures, with hybrids only where the slab has a gap. A lower pose or path may exist, and only a few sorts of first reaction were searched.", "known_errors": "Such calculations failed our test of whether they predict a measured selectivity. A kinetic rule, which we fixed beforehand, turned their energies into a call of growth on one surface, on the other, or with no selectivity. It was right for 22 of 50 published cases (44%), where always saying “no selectivity” is right for 25. Of the 25 selective cases it got 6 and had 3 backwards, and it called 9 of the other 25 selective. Where all the functionals agreed it was right for 19 of 38. On 24 further cases it got 11, as does that same guess. This tests the slabs, the energies and that rule together, and says nothing of any one energy's accuracy. The simpler comparisons of rates that are given here weren't tested themselves, and neither they nor the methods' agreement should be read as a forecast of whether or where a film grows. Each surface is one small, ideal patch, which is taken to stay as it is. A rate is that of the most reactive site that was found, however scarce, so a face with few such sites can seem as reactive as one with many. Steps, grain boundaries, dirt, later reactions, the precursor's decomposition in the gas and the growth of nuclei are left out, so a ratio of first steps' rates isn't a film's selectivity. This method's transition states missed our check against measurements: r²SCAN+rVV10 put 18 of 19, mostly of small molecules on silicon and metals, lower against the gas than experiments do, and was off by 0.38 eV on average (76% of their mean size, or 3.7 decades in a rate at 250 °C), and rev-vdW-DF2 by 0.30 eV (59%). A second check judged r²SCAN+rVV10's mean errors by pass marks that we fixed beforehand. Its measurements are mostly of small molecules, and its desorptions mostly of weakly bound ones, near 200 K. The 55 free-energy barriers to desorption from metals were 22% off, mostly too high, which passes, but is no better than guessing one value for all (rev-vdW-DF2 was 30% off, mostly too low, and misses). Without Au and Ag r²SCAN+rVV10's error is 32%, which would miss. The 31 on bare oxides and graphite were 18% off, which passes (rev-vdW-DF2 was 29% off, and misses). The 20 prefactors of desorption were 1.5 decades off, mostly too high, which only just passes, but is no better than guessing one value for all. The 16 free-energy barriers to a first reaction on metals were 26% off, mostly too low, which misses (rev-vdW-DF2 was 26% off, mostly too low, and misses). The 14 free-energy barriers to a layer's decomposition on metals were 51% off, mostly too high, which misses, and is no better than guessing one value for all (rev-vdW-DF2 was 50% off, and misses). The worst was four times too high, in a perfect layer that left its fragments no free site, and 3 more layers gave no value. The 10 chances that a precursor reacts at a collision were 4.2 decades off, too high in 8, which misses, and is no better than guessing one value for all (rev-vdW-DF2 was 4.0 decades off, too high in 8, and misses). About half of those references are our estimates from the dose that saturates a face, whereas the calculation is for its best site. The 12 chances that H₂ or CH₄ reacts at a collision with a metal were 1.6 decades off, too high in 12, which passes (rev-vdW-DF2 was 1.0 decades off, too high in 10, and passes). The 43 full layers' densities were 27% off, which misses. On metals the outcome was right for 42 of 43 molecules that react on heating, and 18 of 27 that leave whole, which misses. Another 5 of its slowest cases hadn't ended. No rate was checked for a precursor of Mo, Ru or Hf, on a native oxide, or for any precursor on a layer. The SiOCH slab may not be in its lowest form. ", "definitions": "Energies are electronic ones, in eV, with no zero-point term. A binding energy, a top and a reaction energy count from the surface and the molecule apart, and are negative where they lie lower. A reaction's top is its highest saddle, or what stands in for one, and its products may lie higher still. Its barrier is that top above the whole molecule's bound state, as it's given. No barrier was searched between that state and the gas or a path's start, so the desorption barrier is taken as the binding's size. A reaction's values are those of the site where its path was followed, and its product may lie lower at another. A table of the fastest reaction's rates takes each method's own fastest at each temperature. A star marks what is bound to the surface, and ·H a molecule or ligand that has taken up a hydrogen.", "rates": {"about": "Rates are by transition-state theory, from each named method's energies on r²SCAN+rVV10's structures, with a value for each temperature. The spread is the range of the methods' logarithms. rev-vdW-DF2 and optB88-vdW are close kin, so their agreement shows little. Gases are ideal, with their translation, rigid rotation, symmetry number and spin. Calculated vibrations are r²SCAN+rVV10's harmonic ones, of the whole molecule and of the surface's light atoms that it engages. A small imaginary one counts as real, and any under 50 cm⁻¹ is raised to that. Estimated vibrations come from a rule of ours, which turns a gas's rigid motions into soft vibrations and is fitted to calculated ones, so their prefactors are only typical ones. On 919 calculated states, most of them outside that fit, it misses the free energy's thermal part by 12% on average (about 13-fold in a rate at 280 °C), and by far more with bulky ligands, so it's shifted to match a like calculated state where there is one. Every site is taken to cover 0.2 nm², to match the calculated one, to ignore its neighbours and to trap each molecule that strikes it while it's empty. Desorption follows from that by detailed balance. “At once” marks a constant over kT/h, about 10¹³ s⁻¹, where this theory fails and no spread is given. A reaction's rate is how fast an unreacted site is converted for good, if that were its only reaction. A product can fall back until its by-product leaves, or until a further step uses it up, which is assumed to take a second. Only the time that a site spends unreacted is counted, so a rate can exceed that step's. The rate includes the wait for a molecule, so it can't exceed the collisions, and methods that all reach that limit may still differ on the barrier. Tunnelling, other conformers and a weakly bound molecule's free gliding are left out, so the spread isn't the whole error. These are single steps on an ideal face, and not rates of growth.", "celsius": [400, 500, 600], "pressures_Pa": {"precursor": 10}}, "surfaces": {"bare Si": {"is": "bare Si(100), with buckled dimers (p(2×2))", "note": "The p(2×2) buckling stands in for the real face's closely related c(4×2).", "slab's_band_edges_from_the_vacuum_eV": {"r²SCAN+rVV10": {"highest_filled": -5.35, "lowest_empty": -4.9}, "HSE06-D3(BJ)": {"highest_filled": -5.51, "lowest_empty": -4.7}}}, "SiOCH": {"is": "methylated amorphous SiO₂ (a model of SiOCH), with 2.8 Si–CH₃ and 1.4 OH per nm²", "note": "This is one patch of 1.5 nm² of one glass, whose sites differ from each other and from other patches'. It has strained small rings, and hollows about 5 Å deep. Its methyls are all on top, where a real low-k film also has them inside, and often pores.", "slab's_band_edges_from_the_vacuum_eV": {"r²SCAN+rVV10": {"highest_filled": -7.73, "lowest_empty": -1.43}, "HSE06-D3(BJ)": {"highest_filled": -8.57, "lowest_empty": -1.24}}}}, "precursor_on_the_clean_surfaces": {"bare Si": {"cell": "1.18 nm², 72 atoms before the gas, 2×2 k-points and 510 eV", "doubts": ["Scissions were searched for within a row of dimers. One across the trough between two rows is given only if a pose fell that way, and its top might be lower, as one molecule's was by 0.25 eV."], "whole_molecule": {"held_by": "1 bond between its P and the face's Si", "shortest_distances_Å": {"its P to the face's Si": 2.29}, "binding_energy_eV": {"r²SCAN+rVV10": -1.29, "rev-vdW-DF2": -1.13, "optB88-vdW": -1.15, "HSE06-D3(BJ)": -1.42, "spread": "0.29 eV (22%)"}, "vibrations": "calculated", "desorption": {"log10_prefactor_per_second_at_500_C": 15.2, "log10_rate_constant_per_second": {"r²SCAN+rVV10": [6.9, 8.0, 8.8], "rev-vdW-DF2": [8.1, 9.0, 9.7], "optB88-vdW": [7.9, 8.9, 9.6], "HSE06-D3(BJ)": [6.0, 7.2, 8.1], "spread": [2.1, 1.8, 1.6]}}}, "fastest_reaction_by_r²SCAN+rVV10_at_500_C": {"equation": "PH₃ → PH₂* + H*", "doubts": ["Some of these results are doubtful; see the notes after them."], "sort": "scission of its P–H bond", "lengths_at_its_top_Å": {"P–H, parting": 1.72, "P–Si, forming": 2.26, "H–Si, forming": 1.87}, "barrier_eV": {"r²SCAN+rVV10": 0.42, "rev-vdW-DF2": 0.41, "optB88-vdW": 0.44, "HSE06-D3(BJ)": 0.52, "spread": "0.11 eV (26%)"}, "reaction_energy_eV": {"r²SCAN+rVV10": -2.26, "rev-vdW-DF2": -1.84, "optB88-vdW": -1.94, "HSE06-D3(BJ)": -2.25, "spread": "0.42 eV (19%)"}, "vibrations": "calculated", "log10_prefactor_per_second_at_500_C": 12.5, "notes_on_the_results": {"doubts": ["By r²SCAN+rVV10 at 500 °C its product mostly falls back, so its rate rests on the assumed further step, and would be higher if that is quicker.", "Its reaction energy is that of a lower form of the product, to which no way was calculated."]}}}, "SiOCH": {"cell": "1.45 nm², 109 atoms before the gas, 1×1 k-points and 540 eV", "whole_molecule": {"held_by": "1 hydrogen bond between its P and the face's H", "shortest_distances_Å": {"its P to the face's H": 2.46}, "bader_charge_of_the_bound_molecule_e": 0.05, "binding_energy_eV": {"r²SCAN+rVV10": -0.41, "rev-vdW-DF2": -0.41, "optB88-vdW": -0.5, "HSE06-D3(BJ)": -0.51, "ωB97M-V": -0.41, "spread": "0.10 eV (24%)"}, "vibrations": "calculated", "desorption": {"log10_prefactor_per_second_at_500_C": 14.0, "log10_rate_constant_per_second": {"r²SCAN+rVV10": [12.2, 12.4, 12.6], "rev-vdW-DF2": [12.2, 12.5, 12.6], "optB88-vdW": [11.5, 11.8, 12.1], "HSE06-D3(BJ)": [11.5, 11.8, 12.1], "ωB97M-V": [12.2, 12.4, 12.6], "spread": [0.7, 0.7, 0.5]}}}, "fastest_reaction_by_r²SCAN+rVV10_at_500_C": {"equation": "O–H* + PH₃ → O–PH₂* + H₂", "sort": "exchange of its H with the face's O–H", "lengths_at_its_top_Å": {"O–H, parting": 1.13, "P–H, parting": 1.75, "H–H, forming": 1.12, "P–O, forming": 1.97}, "barrier_eV": {"r²SCAN+rVV10": 3.04, "rev-vdW-DF2": 2.92, "optB88-vdW": 2.97, "HSE06-D3(BJ)": 3.16, "ωB97M-V": 3.21, "spread": "0.29 eV (10%)"}, "reaction_energy_with_the_by_product_in_the_gas_eV": {"r²SCAN+rVV10": 0.18, "rev-vdW-DF2": 0.14, "optB88-vdW": 0.02, "HSE06-D3(BJ)": 0.19, "ωB97M-V": 0.14, "spread": "0.17 eV (94%)"}, "desorption_barrier_of_the_by_product_eV": {"r²SCAN+rVV10": 0.04, "rev-vdW-DF2": 0.05, "optB88-vdW": 0.06, "HSE06-D3(BJ)": 0.06, "ωB97M-V": 0.05, "spread": "0.02 eV"}, "vibrations": "calculated", "log10_prefactor_per_second_at_500_C": 11.2}, "other_reactions": [{"equation": "PH₃ → PH₂* + H*, with the H going to the face's O, opening one of the face's Si–O bonds", "r²SCAN+rVV10": {"reaction_energy_eV": 1.39}, "notes_on_the_results": {"doubts": ["At 500 °C its product mostly falls back.", "A path with a saddle 0.27 eV lower was passed over, for its poorer product or its other stages."]}}]}}, "comparison": {"about": "These are calculated steps on ideal slabs, and no forecast of whether or where a film grows, even where the methods agree. A rule that we built on such steps called 22 of 50 published cases of selective deposition rightly (44%), where always saying “no selectivity” gets 25. What follows comes from the same states as the rates above. The precursor's uptake is how often an empty site gains it for at least a second. Where the bound molecule stays that long, every collision is assumed to count, less any that a calculated saddle before that state turns back. Otherwise it's the collisions times the chance of its likeliest reaction that leaves its central atom there. It has a range where a product can fall back or carry that atom off, or where the whole molecule, if it ignored its neighbours, would fill most sites but leaves within a second, as the further step that uses that state up takes a second or no time. Where r²SCAN+rVV10 has a by-product leave within that second, its calculated exit is the further step, and gives no range.", "log10_of_the_precursor's_uptake_on_bare Si_over_that_on_SiOCH": {"r²SCAN+rVV10": [22.5, "18.4 to 20.1", "14.9 to 18.1"], "rev-vdW-DF2": ["19.0 to 21.7", "14.9 to 19.2", "11.7 to 17.3"], "optB88-vdW": ["19.4 to 21.3", "15.2 to 18.9", "12.0 to 17.0"], "HSE06-D3(BJ)": ["20.7 to 22.6", "16.8 to 20.2", "13.4 to 18.2"], "spread": [3.5, 3.5, 3.2]}, "at_500_C": "By r²SCAN+rVV10, on bare Si the precursor is taken up by reacting (PH₃ → PH₂* + H*), at about 10^3 s⁻¹, or at about 10^5 s⁻¹ if that product, which can fall back, is used up at once. On bare Si that reaction may have an easier way than the one that is given, so the rate may be too low. On SiOCH the precursor is taken up by reacting (O–H* + PH₃ → O–PH₂* + H₂), at under 10^-10 s⁻¹. Its calculated uptake is at least tenfold faster on bare Si by all 4 methods."}, "run_times": {"about": "Measured hours of all the calculations that this pair draws on, most of which other records share. A card is a GPU.", "programs": ["dft", "dft", "PET-MAD-S 1.6.0", "simple-dftd3 1.7"], "r²SCAN+rVV10": {"core_hours": 65.86}, "rev-vdW-DF2": {"core_hours": 4.92}, "optB88-vdW": {"core_hours": 4.99}, "HSE06-D3(BJ)": {"core_hours": 16.68}, "ωB97M-V": {"core_hours": 26.21, "card_hours": 0.01}, "searches, and other runs": {"core_hours": 58.42, "card_hours": 0.06}}}